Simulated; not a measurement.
{"formula": "Ca4MnF10", "space_group": "R-3m", "property": "surface energy and band edges", "of": {"face": "(0 0 0 1)", "termination": "F, with Ca at 0.80 Å, F at 1.59 Å, F at 3.17 Å, Ca at 3.97 Å, F at 4.77 Å and F at 6.28 Å beneath it as cut"}, "method": {"name": "r²SCAN+U (U = 1.7 eV on Mn) on a slab, with HSE06 for the band edges that are marked so", "program": "dft", "known_error": "Magnets with a gap are untested, and on ten faces of other crystals ionisation energies were on average 0.8 eV too low in r²SCAN and 0.4 eV off in HSE06, and up to 1.7 and 1.1 too low. No slab in those tests had a U."}, "notes": ["The slab was started in the crystal's magnetic order, and no other was tried at the face.", "The moments are sizes, for each element's outermost atoms, however deep those lie. Each is within a sphere whose radius is about 0.4 of its atom's shortest bond, so a change in that bond at the face changes the value by that alone.", "The cut breaks 15.8 Ca–F (2.37 Å) bonds per nm², for the two new faces together.", "With a U, the d or f electrons at a face may have several states, and no other was sought.", "The slab is bare and stoichiometric. A learned potential (PET-OMat) chose its cut and starting positions, from which r²SCAN+U relaxed it, with its middle held. A reconstruction may have been missed.", "The remaining notes are on the crystal's structure and ground state.", "In our tests on five chlorides and bromides, the gap in r²SCAN with a U was up to 1.5 eV too narrow. We have tested no fluoride, whose gap may be several eV too narrow.", "r²SCAN+U can choose the wrong magnetic order, or give one to a crystal that really has none."], "values": {"surface_energy_J_per_m2": 0.48, "ionisation_energy_eV": 6.47, "electron_affinity_eV": 1.18, "ionisation_energy_hse06_eV": 7.22, "electron_affinity_hse06_eV": 0.77, "gap_at_face_eV": 5.29, "tensile_surface_stress_averaged_over_directions_N_per_m": 1.8, "outer_atoms_move_out_from_slab_middle_A": {"F": 0.01}, "moment_within_spheres_of_topmost_atoms_μB": {"Mn": 4.36}, "their_moment_within_spheres_in_the_crystal_μB": {"Mn": 4.36}}, "structure": {"cell": {"a": 3.817, "c": 46.475}, "sites": [["Ca", "6c", 0, 0, 0.2007], ["Ca", "6c", 0, 0, 0.3978], ["Mn", "3a", 0, 0, 0], ["F", "6c", 0, 0, 0.0472], ["F", "6c", 0, 0, 0.1498], ["F", "6c", 0, 0, 0.2517], ["F", "6c", 0, 0, 0.3479], ["F", "6c", 0, 0, 0.4488]], "relaxed_in": "r²SCAN+U (U = 1.7 eV on Mn)", "starting_structure": "a calculated one from the Alexandria database", "slab": {"atoms": 60, "thickness_A": 31.0, "surface_cell": {"a": 3.82, "b": 6.61, "gamma": 90.0}}}, "ground_state": {"method": "r²SCAN+U", "program": "dft", "energy_above_hull_meV_per_atom": 11, "magnetic_order": "antiferromagnetic"}, "run_times": {"this_property": ["The learned potential PET-OMat, first guess at the structure, which DFT may not use (30 atoms): 9 s on 4 vCPUs (Intel Xeon).", "The learned potential PET-OMat, screening and relaxations of candidate slabs, 4 runs: from 63 s (at most 96 atoms, 1 face) to 9.1 min (at most 200 atoms, 7 faces) on 16 vCPUs, summing to 15 min.", "r²SCAN+U relaxation in a fixed cell, 6 runs (spin-polarised, cell with vacuum): from 15 s (30 atoms, 15 k-points, 3 steps) to 6.0 min (90 atoms, 10 k-points, 6 steps) on 16 vCPUs, summing to 14 min.", "r²SCAN+U single point, 11 runs (spin-polarised): from 29 s (30 atoms, 24 k-points, cell with vacuum) to 6.0 min (90 atoms, 12 k-points, cell with vacuum) on 16 vCPUs (Intel Xeon), summing to 20 min.", "r²SCAN+U single point (30 atoms, 8 k-points, spin-polarised, cell with vacuum): 42 s on 4 vCPUs (Intel Xeon).", "r²SCAN+U single point with band energies, 4 runs (spin-polarised): from 20 s (30 atoms, 36 k-points, bands at 1 k-point) to 14 min (90 atoms, 12 k-points, bands at 24 k-points, cell with vacuum) on 16 vCPUs, summing to 22 min.", "r²SCAN+U single point with band energies (30 atoms, 15 k-points, bands at 1 k-point, spin-polarised): 31 s on 4 vCPUs (Intel Xeon).", "HSE06 single point with band energies (30 atoms, 15 k-points, bands at 2 k-points, spin-polarised): 32 s on 16 vCPUs (AMD EPYC).", "HSE06 single point, 3 runs (spin-polarised, cell with vacuum): from 98 s (30 atoms, 8 k-points) to 5.0 min (60 atoms, 4 k-points) on 16 vCPUs (Intel Xeon), summing to 11 min.", "Together these used 22 vCPU-hours.", "These runs were for 3 cuts of its faces together."]}}